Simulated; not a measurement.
{"formula": "Zr2CuZn16", "space_group": "R3m", "property": "Bader charges", "method": {"name": "r²SCAN, with Bader's analysis of the density", "program": "our DFT code", "known_error": "In our tests on over 100 crystals, our DFT code's and VASP's mean charges of an element differed by 0.01 e in the median, and by about 0.3 e at most, in perchlorates, where our DFT code's match a calculation with all the electrons."}, "notes": ["Sites are numbered by element in the order of the structure's list, and are given only where an element's atoms differ by 0.05 e or more.", "A Bader charge is not an oxidation state: in a salt it's usually smaller, and in an alloy it also counts how the atoms share the space.", "Our own script averages the atoms' charges, and gives any maximum of the density on a bond between two like atoms of a non-metal or metalloid to those atoms.", "Electrons between the atoms, as in an electride, count as an atom's unless the density has a maximum there."], "structure": {"cell": {"a": 8.667, "c": 12.739}, "sites": [["Zr", "3a", 0, 0, 0], ["Zr", "3a", 0, 0, 0.3335], ["Cu", "3a", 0, 0, 0.5658], ["Zn", "3a", 0, 0, 0.7661], ["Zn", "9b", 0.1625, 0.8375, 0.1499], ["Zn", "9b", 0.1638, 0.8362, 0.499], ["Zn", "9b", 0.1723, 0.8277, 0.8489], ["Zn", "18c", 0, 0.2978, 0.6655]], "relaxed_in": "r²SCAN", "starting_structure": "a calculated one from the Alexandria database"}, "values": {"mean_charges_e": {"Zr": 1.47, "Cu": -0.29, "Zn": -0.17}, "charges_of_unlike_sites_e": {"Zn1": -0.1, "Zn2": -0.18, "Zn3": -0.12, "Zn4": -0.21, "Zn5": -0.17}, "mean_basin_volumes_Å3": {"Zr": 16.6, "Cu": 14.2, "Zn": 14.3}}, "ground_state": {"method": "r²SCAN", "program": "our DFT code", "energy_above_hull_meV_per_atom": 9, "magnetic_order": "none"}, "run_times": {"this_property": ["Our DFT code, r²SCAN single point with Bader charges (19 atoms, 400 k-points): 42 s on 16 vCPUs (Intel Xeon)."]}}